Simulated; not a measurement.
{"formula": "In6I5Br", "space_group": "C2/m", "property": "electric field gradients and quadrupole couplings", "method": {"name": "r²SCAN+rVV10", "program": "dft", "known_error": "In our tests on 74 crystals, 83 quadrupole couplings of various elements lay typically 10% from the measured ones, and within 25% four times in five, though small ones can be far off."}, "notes": ["The gradients are for atoms at rest. Vzz is the tensor's principal value of largest size. A coupling is the size of eQVzz/h, for the isotope's tabulated quadrupole moment Q (Stone, IAEA, INDC(NDS)-0833, 2021). A site's number counts its element's sites in the structure's order.", "Spin–orbit coupling is left out, which can move the gradients at and beside In and I. In our tests it moved some heavy elements' by next to nothing, and Bi's in Bi₂Se₃ by over half."], "caution": "Some of these results are doubtful; see the notes after them.", "structure": {"cell": {"a": 7.958, "b": 15.949, "c": 7.955, "beta": 115.25}, "sites": [["In", "4i", 0.2952, 0, 0.784], ["In", "8j", 0.2188, 0.3364, 0.7182], ["I", "2a", 0, 0, 0], ["I", "4g", 0, 0.3056, 0], ["I", "4h", 0, 0.1382, 0.5], ["Br", "2d", 0, 0.5, 0.5]], "relaxed_in": "r²SCAN+rVV10", "starting_structure": "a calculated one from the Alexandria database"}, "values": {"sites": {"In1": {"Vzz_1e21_V_per_m2": -2.69, "asymmetry": 0.95, "isotope": "115In", "quadrupole_coupling_size_MHz": 50.3, "highest_NQR_line_MHz": 7.74}, "In2": {"Vzz_1e21_V_per_m2": 3.77, "asymmetry": 0.64, "isotope": "115In", "quadrupole_coupling_size_MHz": 70.5, "highest_NQR_line_MHz": 11.3}, "I1": {"Vzz_1e21_V_per_m2": -7.55, "asymmetry": 0.27, "isotope": "127I", "quadrupole_coupling_size_MHz": 126, "highest_NQR_line_MHz": 37.2}, "I2": {"Vzz_1e21_V_per_m2": -6.22, "asymmetry": 0.19, "isotope": "127I", "quadrupole_coupling_size_MHz": 104, "highest_NQR_line_MHz": 30.8}, "I3": {"Vzz_1e21_V_per_m2": -4.44, "asymmetry": 0.33, "isotope": "127I", "quadrupole_coupling_size_MHz": 73.8, "highest_NQR_line_MHz": 21.7}, "Br": {"Vzz_1e21_V_per_m2": -4.94, "asymmetry": 0.33, "Vzz_axis": "at 55° to its shortest bond (to In)", "isotope": "79Br", "quadrupole_coupling_size_MHz": 36.9, "highest_NQR_line_MHz": 18.8}}}, "ground_state": {"method": "r²SCAN+rVV10", "program": "dft", "energy_above_hull_meV_per_atom": 63, "magnetic_order": "none"}, "notes_on_the_results": {"notes": ["By Löwdin's projections, Br's p orbital along the axis of Vzz holds 1.81 electrons, and the two across it 1.75 each on average. These counts move charge from anions to cations, so they compare only between sites with like neighbours, and to about 0.03 electron. In our tests an imbalance of under 0.2 electron followed the gradient poorly.", "Where the asymmetry is near 1, Vzz's sign and axis say little.", "The remaining notes are on the crystal's structure and ground state.", "The crystal's relaxation moved far from the starting structure.", "At its size, the gap in r²SCAN+rVV10 is typically 20 to 40% too narrow, by our tests, and can be under half the real one."]}, "run_times": {"this_property": ["r²SCAN+rVV10 single point with electric field gradients (12 atoms, 108 k-points): 19 s on 16 vCPUs (Intel Xeon).", "r²SCAN+rVV10 single point (12 atoms, 108 k-points): 22 s on 16 vCPUs (Intel Xeon).", "Together these used 11 vCPU-minutes."]}}